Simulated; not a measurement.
{"formula": "Sc3AlO6", "space_group": "R-3", "property": "dielectric response", "method": {"name": "r²SCAN perturbation theory, at 0 K", "program": "dft", "known_error": "In our tests against measurements, in r²SCAN, electronic permittivities under 5, in transition metals' compounds, were typically 10% off (4 crystals), and static ones under 20 were 4% off (85, mostly measured at room temperature)."}, "notes": ["The indices and the reflectance, at normal incidence, hold well below the gap and above the vibrations, and the polarisability is by Clausius and Mossotti's relation. A single permittivity is a mean over directions, and the single index and the reflectance follow from the mean electronic permittivity. The principal indices are listed lowest first, and the birefringence is their spread.", "Tensors have x along a and y in the plane of a and b, and a Born tensor is that of the atom at its site's listed position, with a row for each direction of the field. An element's sites are numbered in the structure's order.", "The listed frequencies are harmonic, at Γ and transverse, with each degenerate set given once. Stability away from Γ wasn't calculated.", "The remaining notes are on the crystal's structure and ground state.", "The gap in r²SCAN is typically 20 to 30% too narrow, by our tests."], "structure": {"cell": {"a": 8.681, "c": 10.099}, "sites": [["Sc", "18f", 0.0422, 0.268, 0.205], ["Al", "3a", 0, 0, 0], ["Al", "3b", 0, 0, 0.5], ["O", "18f", 0.0269, 0.1845, 0.8843], ["O", "18f", 0.0263, 0.202, 0.4011]], "relaxed_in": "r²SCAN", "starting_structure": "a calculated one from the Alexandria database"}, "values": {"static_permittivity": 13.2, "electronic_permittivity": 4.01, "ionic_permittivity": 9.16, "refractive_index": 2.0, "principal_refractive_indices": [1.993, 2.006, 2.006], "birefringence": 0.013, "reflectance_below_the_gap": 0.111, "electronic_polarisability_Å3_per_formula_unit": 13.1, "static_permittivity_tensor": [[13.5, 0, 0], [0, 13.5, 0], [0, 0, 12.6]], "electronic_permittivity_tensor": [[4.02, 0, 0], [0, 4.02, 0], [0, 0, 3.97]], "born_charges_e": [{"site": "Sc", "mean": 3.63, "tensor": [[3.99, 0.08, 0.11], [0.07, 3.35, 0.15], [0.21, -0.24, 3.55]]}, {"site": "Al1", "mean": 3.08, "tensor": [[2.88, -0.04, 0], [0.04, 2.88, 0], [0, 0, 3.48]]}, {"site": "Al2", "mean": 3.18, "tensor": [[3.42, 0.15, 0], [-0.15, 3.42, 0], [0, 0, 2.7]]}, {"site": "O1", "mean": -2.35, "tensor": [[-2.64, 0.01, -0.04], [-0.02, -2.66, 0.1], [-0.09, 0.06, -1.77]]}, {"site": "O2", "mean": -2.32, "tensor": [[-2.14, -0.17, 0.01], [-0.1, -2.01, 0.16], [0.08, 0.23, -2.82]]}], "infrared_active_frequencies_cm-1": [175, 189, 253, 274, 331, 337, 357, 366, 395, 401, 417, 437, 467, 467, 494, 501, 557, 581, 666, 674], "permittivity_that_each_adds": [0.02, 0.04, 0.01, 0.27, 0.19, 2.37, 0.24, 0.45, 0.07, 1.89, 1.09, 0.03, 1.18, 0.03, 0.69, 0.45, 0.0, 0.07, 0.03, 0.03], "other_optical_frequencies_cm-1": [226, 245, 259, 276, 314, 327, 348, 356, 405, 420, 431, 456, 466, 499, 554, 635, 686, 709], "highest_polar_longitudinal_frequency_cm-1": 762}, "ground_state": {"method": "r²SCAN", "program": "dft", "energy_above_hull_meV_per_atom": 0, "magnetic_order": "none"}, "notes_on_the_results": {"notes": ["Of the 9.16 that the ions add to the mean permittivity, 2.37 comes from the vibration at 337 cm⁻¹ (kinetic energy 62% O and 33% Sc), 1.89 from that at 401 cm⁻¹ (74% O and 24% Sc) and 1.18 from that at 467 cm⁻¹ (59% Al, 28% O and 13% Sc). The lowest vibration that adds 0.1 or more is at 274 cm⁻¹ (65% Sc, 22% O and 12% Al), and adds 0.27. The polar vibrations' mean frequency, weighted by what each adds and taken over inverse squares, is 387 cm⁻¹.", "The lowest optical vibration's kinetic energy is 67% Sc and 26% O, and the highest one's 97% O.", "The structure's symmetry forbids piezoelectricity."]}, "run_times": {"this_property": ["r²SCAN DFPT Γ-point phonons, permittivity and Born charges with their ground state (20 atoms, 54 k-points): 6.2 min on 16 vCPUs (Intel Xeon)."]}}